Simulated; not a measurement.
{"property": "binding of a point defect to a dislocation", "host": "Ge", "host_structure": "diamond-cubic", "dislocation": "30° Shockley partial", "burgers_vector": "1/6⟨112⟩, 2.32 Å long", "line": "⟨110⟩", "glide_plane": "{111}", "form": "glide set, with its core atoms paired along the line", "defect": "Si in place of Ge", "series": ["Substitutes for Ge, and its vacancy, at the 30° Shockley partial in Ge, by defect", "Si in place of Ge at the dislocations of Ge, by dislocation", "Substitutional Si at the 30° Shockley partial in diamond-cubic elements, by host"], "definition": "The defect's energy in the perfect crystal less that at its best place found at the core, each over the same cell without it, so that a positive value means attraction. The defect is defined by the atoms added and removed, and may take any shape. The main value has the Fermi level at the middle of each method's own gap, and on each side the charge that HSE06 makes stable there, among those found. The cores' own bands keep their filling.", "cell": "A periodic cell of 576 atoms, 16.1 Å long along the line, has two straight dislocations of opposite sign, joined by a ribbon of intrinsic stacking fault. Each lies 19 Å from the nearest other, and the cell was strained to cancel its mean stress, except along the line. One dislocation takes the defect.", "method": "Plane-wave PAW DFT in our DFT code, at 0 K, with no vibrations or spin–orbit coupling. Every run has a cutoff of 330 eV (the middle of its fade, and below the program's default for many elements), with our DFT code's larger frozen core for Ge, and Gaussian smearing of 0.01 eV. r²SCAN relaxed the structures, at its own lattice. The values in HSE06 and a dielectric-dependent r²SCAN hybrid (5.6% exact exchange, which is 1/ε∞ in r²SCAN) are single points on those. Each supercell's energy follows our DFT code's search for lower electronic states, magnetic ones included. The reference is a perfect supercell of 576 atoms with the same length along the line. Forces are under 0.02 eV/Å, at the k-point (¼, ¼, ¼). Charged cells have Kumagai and Oba's correction, with r²SCAN's static permittivity (a mean of 17.7), and the two cells are aligned by the potential at the atoms farthest from the cores. A charge counts only where our own test finds its carriers bound to the defect, and not spread through the cell or along a core. A carrier that only a hybrid's own relaxation would trap is missed.", "search": "At the core the learned potential PET-MAD made 79 relaxations, from unlike sites and from random leaps. At each charge of the main search another learned potential relaxed 59 starts. DFT relaxed 12 structures: the lowest of those and some sites picked for their strain or bonding, and at other charges its own lowest and some with a bond opened. The perfect crystal was searched likewise, with 3 in DFT.", "known_errors": "This kind of calculation missed its small check against measurements. In Si, r²SCAN binds neutral O 44% and neutral B 90% more strongly than measured, and neutral Au 53% more weakly, though measurements average over sites. A weaker check of sites, mostly against images of nitride alloys, passed with 9 of 10: in eight cases in GaN, AlN and diamond (four from one experiment) r²SCAN puts the solute on the observed side of the core, as its size alone would, and in GaN it picks the dislocation that gathers more Al, but not the one that gathers more Mg. Binding energies in other hosts, and the charge levels, are unchecked. In 15 repeats, a cell with 1.8 times the atoms changed r²SCAN's binding by 0.025 eV (3%) on average, and by up to 0.08 eV (20%) for a charged dopant in GaAs. In 5, a longer line changed it by 0.016 eV (1%) on average. In 29 random cases, two searches from different seeds, one twice as wide and neither with exchanges of atoms, gave main values within 0.05 eV in 25. For a vacancy and an interstitial in SiC they differed by 0.6 and 0.7 eV (19 and 66%). In 6 cases the energy at some charge differed by over 0.1 eV, so the other charges and the levels are less sure. On 67 bindings in 14 semiconductors, r²SCAN in VASP differed by 0.024 eV (2%) on average, and at most by 0.18 eV (43%), for Cu in InP. That leaves out five in which VASP ended in another spin state, and those in which it gave no value. In 58 tests of r²SCAN, PBEsol and RPBE on small cells, these settings gave forces within 0.5% of those at 600 eV with the default cores.", "doubts": ["Some of these results are doubtful; see the notes after them."], "charge": {"at_the_core": 0, "in_the_perfect_crystal": 0}, "binding_energy_eV": {"r²SCAN": 0.05, "HSE06": 0.06, "dielectric-dependent r²SCAN hybrid": 0.06}, "agreement": "All find attraction. They span 0.01 eV, or 18% of their mean size.", "by_charge": {"+2": {"r²SCAN at the core": "leaves holes in a band", "r²SCAN in the perfect crystal": "leaves holes in a band"}, "0": {"r²SCAN at the core": "4 Ge at 2.37–2.41 Å, 0.0 μB", "r²SCAN in the perfect crystal": "4 Ge at 2.42 Å, 0.0 μB", "binding_eV": {"r²SCAN": 0.05, "HSE06": 0.06}}, "−2": {"r²SCAN at the core": "leaves electrons in a band", "r²SCAN in the perfect crystal": "leaves electrons in a band"}}, "charge_levels": {"about": "Transitions between the charges that count, in eV above the perfect crystal's valence edge, so with no shallow, hydrogen-like ones. HSE06 has only the charges that r²SCAN makes stable in or near its gap, at the core or in the crystal. The core's are given only within the window in which the clean core stays neutral, as judged by the clean array's bands and by opening a bond to trap two carriers.", "r²SCAN": {"crystal's_gap": 0.34, "in_the_perfect_crystal": "none found", "window": [0.09, 0.23], "at_the_core": "none found", "binding_eV_with_the_Fermi_level_at_the_window's_ends": [0.05, 0.05]}, "HSE06": {"crystal's_gap": 0.77, "in_the_perfect_crystal": "none found", "window": [0.11, 0.61], "at_the_core": "none found", "binding_eV_with_the_Fermi_level_at_the_window's_ends": [0.06, 0.06]}}, "by_place": {"about": "r²SCAN's binding at each unlike place that it relaxed, with the charge 0 there and in the perfect crystal.", "columns": ["x from the core's middle (Å)", "y", "the clean site's volume (% over the crystal's)", "nearest atoms", "binding (eV)"], "rows": [[-1.1, 4.2, -4.8, "4 Ge at 2.37–2.41 Å", 0.05], [2.4, 4.1, -2.8, "4 Ge at 2.38–2.44 Å", 0.04], [0.1, 3.3, -0.2, "4 Ge at 2.38–2.44 Å", 0.03], [11.2, -9.2, 0.1, "4 Ge at 2.41–2.42 Å", 0.0, "between the dislocations"], [0.1, 1.0, 1.7, "4 Ge at 2.37–2.52 Å", -0.02], [-1.9, 0.0, 8.5, "4 Ge at 2.44 Å", -0.05]]}, "structures_in_r²SCAN": {"about": "Of the main states. Atoms are given in Å from the guest, with z along the line, and at the core y normal to {111}. The crystal's nearest neighbours are 2.46 Å apart. A Löwdin charge depends on its basis, and suits only a comparison of the two places.", "clean_core": {"period_ang": 8.03, "in_8.03_ang_of_line": {"rings_of_3_4_5_or_7_atoms": {"5": 3}, "atoms_without_their_four_usual_neighbours": {}}, "shortest_and_longest_bonds_ang": {"Ge–Ge": [2.41, 2.57]}, "least_and_greatest_bond_angle_deg": [90, 126]}, "at_the_core": {"ang_from_the_core's_middle": 4.3, "side": "the extra half-plane's (compressed)", "clean_site's_Voronoi_volume_percent_over_the_crystal's": -4.8, "clean_site's_neighbours": {"Ge": 4}, "electron's_potential_energy_at_the_clean_site_over_the_far_atoms'_eV": 0.17, "nearest_atoms": "4 Ge at 2.37–2.41 Å", "ang_off_its_site": 0.01, "host_atoms_that_moved_over_0.3_bonds": 0, "Lowdin_charge_e": 0.14, "moment_added_to_the_cell_muB": 0.0, "atoms": ["Si 0.00 0.00 0.00", "Ge -0.01 2.37 0.00", "Ge 1.17 -0.87 1.88", "Ge -2.20 -0.97 0.17", "Ge 1.14 -0.86 -1.95", "Ge 1.21 -3.23 1.23", "Ge 1.14 -3.22 -1.33", "Ge -3.38 -0.17 -1.83", "Ge -1.14 3.13 -2.02", "Ge 2.32 3.13 -0.13", "Ge -1.14 3.13 2.04", "Ge 3.48 -0.10 1.78", "Ge 0.06 -0.17 3.99", "Ge -3.39 -0.17 2.17", "Ge 0.06 -0.17 -4.03", "Ge 3.45 -0.11 -2.19", "Ge -2.19 -3.44 0.30"]}, "in_the_perfect_crystal": {"nearest_atoms": "4 Ge at 2.42 Å", "ang_off_its_site": 0.0, "host_atoms_that_moved_over_0.3_bonds": 0, "Lowdin_charge_e": 0.13, "moment_added_to_the_cell_muB": 0.0, "relaxation_volume_from_the_cell's_pressure_ang3": -3.3, "atoms": ["Si 0.00 0.00 0.00", "Ge 0.00 2.42 0.00", "Ge -2.28 -0.81 0.00", "Ge 1.14 -0.81 -1.97", "Ge 1.14 -0.81 1.97", "Ge -3.47 0.00 -2.00", "Ge -3.47 0.00 2.00", "Ge -2.31 -3.27 0.00", "Ge 1.16 -3.27 -2.00", "Ge 1.16 -3.27 2.00", "Ge 3.47 0.00 2.00", "Ge 3.47 0.00 -2.00", "Ge -1.16 3.27 2.00", "Ge 2.31 3.27 0.00", "Ge -1.16 3.27 -2.00", "Ge 0.00 0.00 -4.01", "Ge 0.00 0.00 4.01"]}}, "notes_on_the_results": {"doubts": ["Our DFT code warned of gap_may_close in HSE06 and the dielectric-dependent r²SCAN hybrid."]}, "run_times": ["r²SCAN relaxation of the host alone in the dipole's cell, with a search for lower electronic states, in our DFT code (576 atoms): 397 s on 32 vCPUs (AMD EPYC).", "a search of a defect's sites and shapes, with the learned potential PET-MAD, 2 runs (576 atoms): 285 to 361 s each on 16 vCPUs (AMD EPYC).", "r²SCAN relaxation of the defect in the dipole's cell, with a search for lower electronic states, in our DFT code, 12 runs (576 atoms): 451 to 827 s each on 32 vCPUs (AMD EPYC, Intel Xeon).", "relaxations with a learned potential, and not DFT, 6 runs (576 atoms): 4 to 8 s each on one shared H100.", "HSE06 single point of the defect in the dipole's cell, with a search for lower electronic states, in our DFT code (576 atoms): 49 s on one H200.", "HSE06 single point of the host alone in the dipole's cell, with a search for lower electronic states, in our DFT code (576 atoms): 48 s on one H200.", "r²SCAN relaxation of carriers that the clean core traps, in the dipole's cell, with a search for lower electronic states, in our DFT code, 2 runs (576 atoms): 408 to 462 s each on 32 vCPUs (AMD EPYC).", "dielectric-dependent r²SCAN hybrid single point of the defect in the dipole's cell, with a search for lower electronic states, in our DFT code (576 atoms): 62 s on one H200.", "dielectric-dependent r²SCAN hybrid single point of the host alone in the dipole's cell, with a search for lower electronic states, in our DFT code (576 atoms): 66 s on one H200.", "r²SCAN relaxation of the host alone in the perfect supercell, with a search for lower electronic states, in our DFT code (576 atoms): 359 s on 32 vCPUs (AMD EPYC).", "r²SCAN relaxation of the defect in the perfect supercell, with a search for lower electronic states, in our DFT code, 3 runs (576 atoms): 532 to 672 s each on 32 vCPUs (AMD EPYC, Intel Xeon).", "HSE06 single point of the defect in the perfect supercell, with a search for lower electronic states, in our DFT code (576 atoms): 44 s on one H200.", "HSE06 single point of the host alone in the perfect supercell, with a search for lower electronic states, in our DFT code (576 atoms): 46 s on one H200.", "dielectric-dependent r²SCAN hybrid single point of the defect in the perfect supercell, with a search for lower electronic states, in our DFT code (576 atoms): 62 s on one H200.", "dielectric-dependent r²SCAN hybrid single point of the host alone in the perfect supercell, with a search for lower electronic states, in our DFT code (576 atoms): 62 s on one H200."]}